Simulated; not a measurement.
{"formula": "CuBe2GaSe4", "space_group": "I-42m", "property": "Seebeck coefficient against doping and temperature", "of": {"carriers": "electrons"}, "method": {"name": "Boltzmann equation at a constant relaxation time, on HSE06's bands with spin–orbit coupling, as our own script fitted them to its levels and r²SCAN's", "program": "The DFT code and BoltzTraP2 26.3.1", "known_error": "In our only tests with gaps over 1 eV in r²SCAN, on three oxides and TiCoSb, whose gaps reach 2.2 eV, it fell short of all 14 measured coefficients, typically by a third."}, "notes": ["BoltzTraP2 interpolated the bands from 180 k-points that symmetry leaves distinct, and misses further points near the edges by about 2 meV.", "Each mass is that of one parabolic band with as many electrons and the same conductivity or Seebeck coefficient.", "The values without an axis are for grains of all orientations side by side.", "While one sign of carrier conducts, the coefficient depends on how the relaxation time changes with energy, and not on its length. The second set of values has scattering in proportion to the density of states, which in doped crystals missed measurements by more, nearly always falling short, and sometimes had the wrong sign.", "Doping only moves the Fermi level in the static crystal's bands, which is crude at 10²¹ per cm³. Phonon drag and polarons are left out, and whether the crystal can be so doped or so heated isn't calculated.", "The remaining notes are on the crystal's structure and ground state.", "r²SCAN puts Cu's and Ag's filled d levels too high, so such a compound's gap is typically 0.6 to 1.1 eV too narrow, and can close."], "structure": {"cell": {"a": 5.37, "c": 10.769}, "sites": [["Cu", "2a", 0, 0, 0], ["Be", "4d", 0, 0.5, 0.25], ["Ga", "2b", 0, 0, 0.5], ["Se", "8i", 0.248, 0.248, 0.1355]], "relaxed_in": "r²SCAN", "starting_structure": "a calculated one, made by putting other elements into a structure from the Materials Project or the Crystallography Open Database and relaxing it with the learned potential PET-OMat"}, "values": {"net_doping_per_cm3": [1e+18, 1e+19, 1e+20, 1e+21], "seebeck_coefficient_microvolt_per_K": {"300 K": [-423, -239, -112, -47], "600 K": [-566, -372, -203, -91], "900 K": [-653, -456, -271, -126]}, "seebeck_coefficient_with_scattering_by_density_of_states_microvolt_per_K": {"300 K": [-334, -153, -42, -11], "600 K": [-450, -258, -99, -21], "900 K": [-528, -332, -154, -39]}, "seebeck_coefficient_by_axis_microvolt_per_K": {"a": {"300 K": [-430, -245, -114, -48], "600 K": [-570, -376, -204, -90], "900 K": [-654, -457, -271, -125]}, "c": {"300 K": [-409, -226, -108, -47], "600 K": [-556, -363, -199, -93], "900 K": [-649, -453, -270, -130]}}, "conductivity_over_relaxation_time_1e18_per_ohm_m_s": {"300 K": [0.062, 0.61, 5.8, 48], "600 K": [0.057, 0.57, 5.5, 45], "900 K": [0.052, 0.52, 5.0, 42]}, "conductivity_over_relaxation_time_by_axis_1e18_per_ohm_m_s": {"a": {"300 K": [0.062, 0.62, 6.3, 52], "600 K": [0.061, 0.61, 5.9, 49], "900 K": [0.056, 0.55, 5.4, 45]}, "c": {"300 K": [0.06, 0.58, 4.9, 39], "600 K": [0.05, 0.5, 4.6, 38], "900 K": [0.044, 0.44, 4.2, 35]}}, "fermi_level_above_the_conduction_band_bottom_eV": {"300 K": [-0.05, 0.01, 0.12, 0.33], "600 K": [-0.18, -0.06, 0.08, 0.32], "900 K": [-0.35, -0.17, 0.03, 0.29]}, "conductivity_mass_in_electron_masses": {"300 K": [0.46, 0.46, 0.48, 0.59], "600 K": [0.49, 0.49, 0.51, 0.62], "900 K": [0.54, 0.55, 0.56, 0.67]}, "seebeck_mass_in_electron_masses": {"300 K": [0.58, 0.62, 0.89, 1.6], "600 K": [0.88, 0.9, 1.1, 1.6], "900 K": [1.1, 1.2, 1.2, 1.6]}, "highest_power_factor_over_relaxation_time_1e10_W_per_m_K2_s": {"300 K": 11, "600 K": 37, "900 K": 67}, "doping_at_that_power_factor_per_cm3": {"300 K": 8e+20, "600 K": 1e+21, "900 K": 1e+21}, "seebeck_coefficient_at_that_power_factor_microvolt_per_K": {"300 K": -52, "600 K": -91, "900 K": -126}, "with_a_coefficient_of_at_least_100_microvolt_per_K": {"highest_power_factor_over_relaxation_time_1e10_W_per_m_K2_s": {"300 K": 7.9, "600 K": 37}, "doping_at_that_power_factor_per_cm3": {"300 K": 1e+20, "600 K": 8e+20}, "seebeck_coefficient_at_that_power_factor_microvolt_per_K": {"300 K": -101, "600 K": -101}}, "gap_of_these_bands_eV": 2.68}, "ground_state": {"method": "r²SCAN", "program": "dft", "energy_above_hull_meV_per_atom": 26, "magnetic_order": "none"}, "notes_on_the_results": {"notes": ["The bands are r²SCAN's, corrected by a fit to HSE06's own levels at 40 k-points. Near the edges the fit misses a point that is left out of it by about 4 meV, on average.", "The bands have a gap of 2.68 eV, against a gap of 1.94 eV in r²SCAN with spin–orbit coupling.", "Within 0.3 eV of their bottom, the conduction bands have minima at the zone-boundary point k = (0, 0, 1) (one valley), at Γ (one valley, 0.04 eV higher), at the zone-boundary point k = (0.5, 0.5, 0) (2 valleys, 0.12 eV higher) and at the zone-boundary point k = (0, 0, 1) (one valley, shared by 2 bands, 0.23 eV higher). Here k is in the reciprocal axes of the conventional cell. Valleys with a barrier of under 15 meV between them count as one.", "The highest power factor is sought among the dopings of 10¹⁷ to 10²¹ per cm³ that give the coefficient the carriers' own sign, and leave the Fermi level within 0.5 eV of the gap. At 600 and 900 K it is still rising at one of those limits. At 300 and 600 K its coefficient is under 100 μV/K in size, so the carriers' own conduction of heat would leave a poor thermoelectric."]}, "run_times": {"this_property": ["r²SCAN+SOC single point with band energies, 3 runs (8 atoms, 75 k-points): from 11 s (bands at 70 k-points) to 34 s (bands at 119 k-points) on 16 vCPUs, summing to 66 s.", "r²SCAN+SOC single point with band energies, 2 runs (8 atoms, 75 k-points): 19 s (bands at 6 k-points) and 26 s (bands at 9 k-points) on 4 vCPUs.", "Gaussian-process model of a hybrid's correction to the bands, 3 runs: 2 s each on 4 vCPUs (AMD EPYC), summing to 6 s.", "HSE06+SOC single point with band energies, 2 runs (8 atoms, 3×3×3 k-mesh, light settings): 2.4 min (bands at 15 k-points) and 3.0 min (bands at 19 k-points) on 16 vCPUs (AMD EPYC).", "BoltzTraP2, band interpolation and Boltzmann transport (8 atoms, 14 bands, 180 irreducible k-points): 10 s on 4 vCPUs (AMD EPYC).", "BoltzTraP2, band interpolation and search for valleys (8 atoms, 14 bands, 180 irreducible k-points): 5 s on 4 vCPUs (AMD EPYC).", "Together these used 1.8 vCPU-hours."]}}